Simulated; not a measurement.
{"formula": "HfVPt6", "space_group": "P4/mmm", "property": "orbital make-up of the electronic states", "method": {"name": "r²SCAN, with Löwdin's projections of the states", "program": "our DFT code", "known_error": "In our tests on 61 crystals, our DFT code and VASP agreed within 0.05 eV on a centre and 1 point on a share nine times in ten, but another choice of orbitals often changes a share by 10 to 60% of itself, and typically moves a centre by 0.1 eV, or by 0.3 for an early metal's d and 0.7 for a metal's p."}, "notes": ["Our DFT code projects the states on free atoms' orbitals, made orthogonal by Löwdin's method, and our own script averages over energy, so counts and shares are approximate.", "A shell's centre is the mean energy of the middle 80% of its filled states, over all its element's atoms, and its marks are the means around their 10% and 90% points. Its count includes its share of the bonds, so a formally empty shell has one too.", "Energies are from the Fermi level, and states are counted down to −12 eV, or −17 for Hf 5d and V 3d. A shell may have gaps between its marks, so its centre is a mean and needn't be a level. Weight in a distant band can pull a mark far out, and the centre too.", "Densities of states are of both spins, and are converged to about 5%, except beside narrow peaks and in dips. Those at the Fermi level are averaged over about 0.1 eV, so beside a steep edge they take in its tail.", "The rest of the states lies in shells that aren't named, such as most elements' outer s, or in no orbital, as between the atoms. Most metals' empty p shells aren't projected on, so their neighbours' counts and shares take in part of that weight.", "These states are calculated without spin–orbit coupling, which would split Hf 5d and Pt 5d.", "The remaining notes are on the crystal's structure and ground state.", "r²SCAN can give a metal moments that are too large, or that the real one lacks, and can choose the wrong order."], "values": {"filled_shells": {"Hf 5d": {"electrons_per_atom": 2.9, "centre_eV": -4.05, "lower_mark_eV": -6.6, "upper_mark_eV": -1.2}, "V 3d": {"electrons_per_atom": 3.7, "centre_eV": -2.15, "lower_mark_eV": -5.5, "upper_mark_eV": -0.3}, "Pt 5d": {"electrons_per_atom": 8.9, "centre_eV": -3.78, "lower_mark_eV": -6.1, "upper_mark_eV": -1.3}}, "states_at_the_fermi_level_per_eV_per_atom": 0.47, "mean_states_per_eV_per_atom_in_ranges_from_the_fermi_level": {"−1.5 to 0 eV": 0.75, "−0.3 to 0 eV": 0.7, "0 to 0.3 eV": 0.39, "0 to 1.5 eV": 0.54}, "shares_at_the_fermi_level_percent": {"Pt 5d": 66, "V 3d": 24, "Hf 5d": 3, "the rest": 7}, "states_at_the_fermi_level_per_eV_per_atom_of_its_element": {"Hf 5d": 0.11, "V 3d": 0.92, "Pt 5d": 0.42}}, "structure": {"cell": {"a": 3.959, "c": 7.91}, "sites": [["Hf", "1a", 0, 0, 0], ["V", "1b", 0, 0, 0.5], ["Pt", "1c", 0.5, 0.5, 0], ["Pt", "1d", 0.5, 0.5, 0.5], ["Pt", "4i", 0, 0.5, 0.2551]], "relaxed_in": "r²SCAN", "starting_structure": "a calculated one from the Alexandria database"}, "ground_state": {"method": "r²SCAN", "program": "our DFT code", "energy_above_hull_meV_per_atom": 16, "magnetic_order": "ferromagnetic"}, "notes_on_the_results": {"notes": ["Within 1.5 eV of the Fermi level the density of states, per eV and atom and averaged over about 0.1 eV, is highest (0.99) at the upper end of that range. Within 1.5 eV of the Fermi level it is lowest (0.26) at +0.35 eV."]}, "run_times": {"this_property": ["Our DFT code, r²SCAN single point with density of states, 2 runs (8 atoms, 2,601-point k-mesh for the density of states, spin-polarised): 38 s (405 k-points) and 66 s (1,372 k-points) on 16 vCPUs (AMD EPYC)."]}}